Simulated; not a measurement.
{"material": "amorphous La₂Si₂O₇ on monolayer WSe₂", "family": "amorphous insulators on monolayer channels", "design": {"channel": "WSe2", "host": "Si", "guest": "La", "share": 0.5, "nitrogen": 0}, "what": "one cell of amorphous La₂Si₂O₇", "formula": "La18O63Si18", "method": "Quenched from the melt with the learned potential PET-MAD, which also gave the vibrations, and relaxed with its cell in r²SCAN (our DFT code). The gap with vibrations is from one snapshot, so its difference from the gap at rest is noisy. A gap is at Γ. It passes over one filled level for every 20 anions, and up to as many empty ones that are spread over fewer than ten atoms. The optical permittivity is from r²SCAN in VASP.", "check_against_measurements": {"summary": "This method failed its check, against 20 barriers for holes by photoemission on MoS₂ and WS₂ of one or more layers. A change of insulator was 1.31 eV off (root mean square), where 0.5 was allowed and predicting no change gives 1.28. The values were 1.0 eV off, and the worst, one each of TiO₂ and ZnO, 2.5 eV. Three changes of channel on silica were 0.95 eV off, against 0.57. Six conduction edges by internal photoemission were from 0.4 eV too low to 1.4 eV too high. These figures are from before hydrogen was tethered to the anions in the melt. The channel's gap, which the barrier for electrons subtracts, is unchecked, as are the density, the permittivity and the bonds.", "properties": {}}, "caveats": ["By our own rule, a cell is partly crystallised if its cations' strongest Bragg peak is over half a perfect crystal's. Glassy ones have 0.15 to 0.4 of it, and some lie between.", "The hybrid's gaps of these glasses can miss those of real films by about 2 eV either way. Silica's is 9.9 eV against a measured 8.9 (Afanas'ev and Stesmans, 2000)."], "quench_ps": 13.8, "partly_crystallised": false, "density_g_cm3": 4.532, "optical_permittivity_zz": 3.188, "gap_ev": {"r2scan": 4.91, "hse06": 5.601, "dielectric_dependent_pbe0": 6.922, "dielectric_dependent_pbe0_with_vibrations": 7.218}, "cations": {"La": {"anions_around": 7.111, "median_bond_angstrom": 2.539}, "Si": {"anions_around": 4.0, "median_bond_angstrom": 1.628}}, "largest_force_left_ev_angstrom": 0.025, "structure_from_learned_potential": {"lattice_angstrom": [[11.364, 0.0, 0.0], [0.0, 11.364, 0.0], [0.0, 0.0, 11.364]], "sites_fractional": [["Si", 0.4625, 0.8201, 0.3604], ["Si", 0.1119, 0.7512, 0.4304], ["O", 0.1448, 0.8039, 0.5578], ["La", 0.8428, 0.559, 0.3301], ["La", 0.4825, 0.5298, 0.5033], ["O", 0.2958, 0.5919, 0.6138], ["Si", 0.4123, 0.0582, 0.8398], ["La", 0.0005, 0.7642, 0.1669], ["O", 0.473, 0.3328, 0.6183], ["O", 0.773, 0.9228, 0.4203], ["Si", 0.9697, 0.2772, 0.4106], ["O", 0.7041, 0.5191, 0.4904], ["O", 0.6065, 0.13, 0.6047], ["La", 0.6624, 0.937, 0.6337], ["O", 0.4281, 0.6921, 0.8147], ["O", 0.1724, 0.1276, 0.0203], ["O", 0.8686, 0.0814, 0.7242], ["Si", 0.2039, 0.7483, 0.9722], ["O", 0.9097, 0.0071, 0.9496], ["O", 0.1081, 0.4675, 0.8854], ["La", 0.7645, 0.0346, 0.2234], ["Si", 0.5578, 0.6563, 0.7591], ["O", 0.0487, 0.3488, 0.3165], ["O", 0.188, 0.7102, 0.8364], ["O", 0.959, 0.7555, 0.414], ["O", 0.9664, 0.9654, 0.2299], ["O", 0.3786, 0.1031, 0.2543], ["O", 0.6931, 0.3862, 0.9782], ["La", 0.9625, 0.3781, 0.7655], ["O", 0.4345, 0.1778, 0.4519], ["Si", 0.0185, 0.0443, 0.3354], ["O", 0.6043, 0.1257, 0.3046], ["La", 0.2708, 0.9847, 0.1334], ["O", 0.9229, 0.1548, 0.3448], ["La", 0.5977, 0.34, 0.2215], ["Si", 0.3548, 0.3526, 0.0414], ["Si", 0.4787, 0.0825, 0.3499], ["Si", 0.6475, 0.766, 0.1961], ["O", 0.0417, 0.903, 0.7872], ["La", 0.2501, 0.2742, 0.3414], ["O", 0.8518, 0.3584, 0.4349], ["O", 0.7862, 0.7356, 0.2035], ["Si", 0.2013, 0.1822, 0.8948], ["Si", 0.7378, 0.3847, 0.5219], ["La", 0.2844, 0.5099, 0.8131], ["Si", 0.8904, 0.8707, 0.4772], ["O", 0.2509, 0.4144, 0.4871], ["O", 0.4866, 0.9527, 0.4156], ["O", 0.4725, 0.2874, 0.0737], ["O", 0.8655, 0.8366, 0.6121], ["O", 0.9247, 0.7716, 0.9442], ["O", 0.6354, 0.8976, 0.1402], ["O", 0.4538, 0.9462, 0.7575], ["O", 0.5763, 0.6821, 0.1033], ["O", 0.2871, 0.2995, 0.9209], ["O", 0.5629, 0.7398, 0.6408], ["Si", 0.8105, 0.057, 0.8518], ["La", 0.775, 0.5828, 0.999], ["O", 0.0325, 0.2379, 0.5317], ["O", 0.1357, 0.6084, 0.4314], ["Si", 0.9937, 0.8938, 0.9189], ["O", 0.6277, 0.311, 0.4593], ["O", 0.9161, 0.3413, 0.9847], ["O", 0.1657, 0.6503, 0.0699], ["O", 0.2617, 0.3613, 0.1516], ["O", 0.9958, 0.9748, 0.4634], ["O", 0.4123, 0.0132, 0.976], ["O", 0.3764, 0.4902, 0.0019], ["O", 0.452, 0.4839, 0.3057], ["O", 0.2729, 0.089, 0.8058], ["O", 0.399, 0.7384, 0.4562], ["O", 0.3308, 0.791, 0.0159], ["O", 0.0825, 0.514, 0.6388], ["O", 0.7664, 0.1859, 0.9008], ["O", 0.5889, 0.7537, 0.3283], ["O", 0.7247, 0.4879, 0.203], ["O", 0.1534, 0.802, 0.3062], ["La", 0.6008, 0.3244, 0.7942], ["La", 0.3382, 0.7968, 0.6549], ["O", 0.9467, 0.57, 0.1492], ["O", 0.5465, 0.5195, 0.7255], ["O", 0.4914, 0.1708, 0.824], ["O", 0.7031, 0.9657, 0.8391], ["La", 0.3757, 0.6228, 0.172], ["O", 0.1496, 0.0888, 0.3194], ["La", 0.9847, 0.6962, 0.7342], ["La", 0.056, 0.0671, 0.6598], ["Si", 0.5338, 0.2318, 0.5421], ["La", 0.5344, 0.8449, 0.9539], ["O", 0.0931, 0.2151, 0.8078], ["O", 0.3946, 0.8293, 0.2375], ["O", 0.8761, 0.5538, 0.8166], ["O", 0.6542, 0.6919, 0.8575], ["La", 0.074, 0.4327, 0.0803], ["O", 0.1154, 0.8699, 0.003], ["O", 0.7651, 0.3507, 0.6547], ["Si", 0.1865, 0.5272, 0.5409], ["Si", 0.7891, 0.2834, 0.0074], ["O", 0.7647, 0.2215, 0.1317]]}, "structure_after_r2scan": {"lattice_angstrom": [[11.827, 0.169, 0.151], [0.169, 11.441, 0.151], [0.151, 0.151, 10.874]], "sites_fractional": [["Si", 0.4678, 0.8232, 0.3504], ["Si", 0.1262, 0.762, 0.4162], ["O", 0.1609, 0.815, 0.5439], ["La", 0.8445, 0.5469, 0.3385], ["La", 0.4868, 0.5287, 0.5092], ["O", 0.2912, 0.5926, 0.6116], ["Si", 0.4172, 0.0486, 0.8385], ["La", 0.9872, 0.7627, 0.1664], ["O", 0.5008, 0.3244, 0.6158], ["O", 0.7837, 0.9183, 0.4211], ["Si", 0.9699, 0.2779, 0.4093], ["O", 0.6943, 0.4998, 0.4948], ["O", 0.6032, 0.0977, 0.5842], ["La", 0.6596, 0.9126, 0.6318], ["O", 0.4148, 0.6941, 0.8262], ["O", 0.1764, 0.135, 0.0131], ["O", 0.9137, 0.1383, 0.7409], ["Si", 0.1896, 0.7505, 0.9752], ["O", 0.9099, 0.0121, 0.9525], ["O", 0.1007, 0.474, 0.8753], ["La", 0.7593, 0.038, 0.2262], ["Si", 0.5379, 0.6492, 0.7672], ["O", 0.033, 0.3582, 0.3066], ["O", 0.1855, 0.718, 0.8323], ["O", 0.9803, 0.7602, 0.4101], ["O", 0.9593, 0.9664, 0.2325], ["O", 0.3579, 0.1013, 0.2608], ["O", 0.7015, 0.3903, 0.9863], ["La", 0.9631, 0.3727, 0.758], ["O", 0.4423, 0.1867, 0.4451], ["Si", 0.0085, 0.0445, 0.3381], ["O", 0.584, 0.1197, 0.2754], ["La", 0.2524, 0.984, 0.1387], ["O", 0.9202, 0.159, 0.3501], ["La", 0.5962, 0.351, 0.2185], ["Si", 0.3493, 0.3612, 0.0511], ["Si", 0.468, 0.0839, 0.3414], ["Si", 0.6611, 0.7668, 0.2038], ["O", 0.0315, 0.9078, 0.775], ["La", 0.2367, 0.2598, 0.3579], ["O", 0.8628, 0.3555, 0.4661], ["O", 0.7923, 0.7298, 0.2227], ["Si", 0.2173, 0.1938, 0.8864], ["Si", 0.7346, 0.3679, 0.5337], ["La", 0.2796, 0.518, 0.821], ["Si", 0.8978, 0.8657, 0.4803], ["O", 0.2536, 0.4173, 0.4808], ["O", 0.4719, 0.953, 0.4131], ["O", 0.4757, 0.3122, 0.0599], ["O", 0.8645, 0.8113, 0.6127], ["O", 0.9225, 0.7762, 0.9459], ["O", 0.6532, 0.895, 0.1354], ["O", 0.455, 0.9338, 0.7577], ["O", 0.6005, 0.6799, 0.1119], ["O", 0.2968, 0.3084, 0.92], ["O", 0.5393, 0.7142, 0.6299], ["Si", 0.8299, 0.0778, 0.8426], ["La", 0.7715, 0.5857, 0.0007], ["O", 0.0566, 0.2366, 0.5159], ["O", 0.1656, 0.6212, 0.4081], ["Si", 0.9865, 0.8976, 0.9144], ["O", 0.6524, 0.2842, 0.4521], ["O", 0.9193, 0.3327, 0.9815], ["O", 0.1459, 0.6493, 0.0717], ["O", 0.2569, 0.3442, 0.1632], ["O", 0.9898, 0.9751, 0.475], ["O", 0.4031, 0.0042, 0.9816], ["O", 0.3452, 0.5029, 0.0257], ["O", 0.4528, 0.4959, 0.305], ["O", 0.288, 0.0967, 0.7972], ["O", 0.3931, 0.7338, 0.4331], ["O", 0.3071, 0.7869, 0.0299], ["O", 0.0761, 0.5252, 0.6133], ["O", 0.7616, 0.185, 0.9139], ["O", 0.5971, 0.7679, 0.3407], ["O", 0.7296, 0.4843, 0.2138], ["O", 0.165, 0.8116, 0.2822], ["La", 0.5864, 0.3181, 0.8207], ["La", 0.3383, 0.7965, 0.6483], ["O", 0.9402, 0.5665, 0.1452], ["O", 0.5201, 0.5109, 0.7518], ["O", 0.5035, 0.1503, 0.8235], ["O", 0.7449, 0.9852, 0.7941], ["La", 0.3308, 0.6325, 0.2122], ["O", 0.1362, 0.0822, 0.3191], ["La", 0.9897, 0.688, 0.7374], ["La", 0.08, 0.0749, 0.6602], ["Si", 0.5486, 0.2175, 0.5354], ["La", 0.5056, 0.825, 0.9829], ["O", 0.1224, 0.2364, 0.7899], ["O", 0.4167, 0.8325, 0.2147], ["O", 0.8755, 0.552, 0.8133], ["O", 0.6358, 0.6955, 0.8521], ["La", 0.069, 0.4299, 0.0797], ["O", 0.1037, 0.8724, 0.0002], ["O", 0.7487, 0.3376, 0.6758], ["Si", 0.1916, 0.5331, 0.5305], ["Si", 0.7948, 0.285, 0.0137], ["O", 0.7698, 0.2307, 0.1487]]}, "run_times": ["r²SCAN and HSE06 on the channel in our DFT code, 2 runs (3 to 12 atoms): 24 to 45 s each on 16 vCPUs (AMD EPYC, Intel Xeon).", "melt, quench and vibrations of the glass with PET-MAD, 6 runs (99 atoms): 2,179 to 2,580 s each on 4 vCPUs (AMD EPYC).", "r²SCAN relaxation of the glass in our DFT code, 6 runs (99 atoms): 121 to 336 s each on 16 vCPUs (AMD EPYC, Intel Xeon).", "levels of the glass in our DFT code, once with HSE06 and twice with dielectric-dependent PBE0, 6 runs (99 atoms): 197 to 767 s each on 16 vCPUs (AMD EPYC, Intel Xeon).", "melt and quench of the film with PET-MAD, 16 runs (133 atoms): 1,903 to 3,085 s each on 4 vCPUs (AMD EPYC).", "relaxation of the sheet on the film with PET-MAD and D3, 16 runs (169 atoms): 377 to 664 s each on 4 vCPUs (AMD EPYC).", "r²SCAN+rVV10 relaxation of the stack in our DFT code, 16 runs (169 atoms): 89 to 166 s each on 16 vCPUs (AMD EPYC, Intel Xeon)."]}